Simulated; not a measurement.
{"formula": "La2Pt3Ge", "space_group": "Pmm2", "property": "optical response and colour of a metal", "method": {"name": "r²SCAN", "program": "dft", "known_error": "In our tests on 21 metals, its reflectance near 633 nm missed the measured one by 4 percentage points in the median, but by 19 to 28 in copper, TiN and AuAl₂, and in an earlier test by 38 in VN."}, "notes": ["The spectrum is that of independent particles, without local fields or spin–orbit coupling. The free electrons' damping isn't calculated, but taken as 0.1 eV. The transitions between bands are smeared by 0.1 eV, and their lifetimes, which would smooth peaks and dips, are left out.", "A reflectance is a flat surface's at normal incidence, and the colour is that of its mirror reflection in daylight. They and ε are means over polarisations. The film is free-standing and has that mean ε, and the sunlight is AM1.5G. The sphere is far smaller than the wavelength, and a value for a range is a mean over photon energy.", "r²SCAN misplaces the f levels of La, so the transitions from or to them are unreliable.", "The lowest plasmon is taken as the first energy at which ε₁ rises through zero with an ε₂ under 2, or under 5 if that zero is sharp. The strongest peak of energy loss can lie far higher. Over 8 eV ε₁ often grazes zero, so the plasmon can be many eV wide, and another zero could have counted. Its energy hasn't been tested against measurement."], "structure": {"cell": {"a": 3.957, "b": 4.375, "c": 7.856}, "sites": [["La", "1a", 0, 0, 0], ["La", "1b", 0, 0.5, 0.477], ["Pt", "1c", 0.5, 0, 0.3286], ["Pt", "1c", 0.5, 0, 0.6704], ["Pt", "1d", 0.5, 0.5, 0.1248], ["Ge", "1d", 0.5, 0.5, 0.8103]], "relaxed_in": "r²SCAN", "starting_structure": "a calculated one from the Alexandria database"}, "values": {"unscreened_plasma_energy_of_free_electrons_eV": 3.39, "least_unscreened_plasma_energy_over_polarisations_eV": 3.11, "polarisation_of_plasmon_and_onset": "along b", "lowest_plasmon_eV": 11.7, "interband_onset_eV": null, "reflectance_percent": {"450 nm": 43, "550 nm": 48, "633 nm": 52, "650 nm": 52}, "permittivity_at_633_nm": {"ε1": -0.94, "ε2": 15}, "interband_ε2": {"0.5 eV": 60, "0.75 eV": 51, "1 eV": 38, "1.25 eV": 29, "1.5 eV": 22, "2 eV": 14, "3 eV": 13, "5 eV": 7.8}, "plasmonic_quality_−ε1/ε2_at_633_nm": 0.06, "colour_CIELAB": {"L*": 75, "a*": 1, "b*": 5, "C*": 6}, "sunlight_absorbed_by_an_opaque_piece_percent": 45, "daylight_through_a_10_nm_film_percent": 33, "width_of_hyperbolic_range_eV": 0.0, "absorption_of_a_small_sphere_in_water_um2_per_um3": {"400 to 700 nm": 17, "700 to 1350 nm": 6.2}, "mean_interband_ε2_from_800_to_2500_nm": 39}, "ground_state": {"method": "r²SCAN", "program": "dft", "energy_above_hull_meV_per_atom": 29, "magnetic_order": "none"}, "notes_on_the_results": {"notes": ["The free electrons' plasma energy is 3.39 eV (3.2 along a, 3.8 along b and 3.1 along c). The plasmon is given for light polarised along b, where the crystal conducts best. That polarisation's ε₁ first rises through zero at 2.63 eV, but with an ε₂ of 9.5 that is too damped to count as a plasmon. The lowest zero that is sharp, or has little loss, is the plasmon at 11.70 eV.", "For light polarised along b, the ε₂ of the transitions between bands is already over 1 at 0.3 eV, the lowest energy that is looked at, so no onset is given. A clear window, in which it stays under 1 just above the plasmon, is looked for only where the plasmon lies under 5 eV.", "At 633 nm, by axis, ε is 8.9 + 11i along a, −5.0 + 16i along b and −6.7 + 16i along c. Depending on the polarisation, it reflects 39% along a, 57% along b and 60% along c, a contrast of 21 points.", "The absorption of a small sphere of it in water has no strong, clear peak between 0.5 and 5 eV, but rises to 64 μm² per μm³ by 5 eV. The sphere's plasmon needs ε₁ near −3.5 and a small ε₂.", "From 1.36 eV to 2.68 eV, ε₁ is negative for one polarisation and positive for another, and that is the widest of several such stretches. But to count as hyperbolic it has to be larger in size than ε₂ in both, and no such range is 0.05 eV wide. Within that stretch it comes nearest at 1.68 eV, where ε is 4.6 + 9.1i along a, −9.7 + 21i along b and −8.4 + 23i along c."]}, "run_times": {"this_property": ["r²SCAN single point with independent-particle optics (6 atoms, 432 k-points, 78 empty bands, k·p interpolation between the k-points): 30 min on 4 vCPUs (AMD EPYC 9R45)."]}}